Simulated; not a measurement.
{"title": "First ligand exchange, on amorphous SiO₂ with 4.1 OH per nm²: Si₂Cl₆ binds at O–H and loses Cl as HCl", "sort": "first ligand exchange", "process": "Steps of this sort occur in a precursor's half-cycle of atomic layer deposition. These molecules and this surface are one of many combinations that were calculated for comparison, and need not be a working process.", "equation": "O–H* + Si₂Cl₆ → O–Si(SiCl₃)Cl₂* + HCl", "notation": "A star marks what is bound to the surface. SiCl₃ is trichlorosilyl.", "surface": "amorphous SiO₂ with 4.1 OH per nm²", "molecules": ["Si₂Cl₆, hexachlorodisilane (HCDS)", "HCl, hydrogen chloride"], "series": [{"series": "on several surfaces: Si₂Cl₆ binds at X–H and loses Cl as HCl", "what_changes": "the surface", "here": "amorphous SiO₂ with 4.1 OH per nm²"}, {"series": "on amorphous SiO₂ with 4.1 OH per nm²: a precursor of Si binds at O–H and loses Cl as HCl", "what_changes": "the rest of the precursor", "here": "Si₂Cl₆"}, {"series": "on amorphous SiO₂ with 4.1 OH per nm²: Si₂Cl₆ binds at O–H and loses L as HL", "what_changes": "which ligand L reacts", "here": "Cl"}, {"series": "on amorphous SiO₂ with 4.1 OH per nm²: Si₂Cl₆ loses one Cl after another, the first as it arrives from the gas", "what_changes": "the number of ligands already lost", "here": 0}], "method": {"slab": "The slab was cut from a glass that the learned potential PET-MAD-S 1.6 quenched from the melt, and that r²SCAN+rVV10 relaxed to zero stress. Its lower part is held, and the cut bonds there are capped with H or OH. That potential chose which silanols to condense, and annealed the top, and r²SCAN+rVV10 then chose among several forms. This is one patch of 1.5 nm² of one glass, whose sites differ from each other and from other patches'. It has strained small rings, and hollows about 5 Å deep. For this record DFT relaxed all but the 34 held atoms of the slab's 101 (Si₂₉H₁₂O₆₀), in a periodic cell of 12.05 by 12.04 Å at 91° (1.45 nm²) that is 30 Å high.", "dft": "Plane-wave PAW DFT in our DFT code, with a cutoff of 540 eV (around which the plane waves fade out), the Γ point alone, Gaussian smearing of 0.01 eV and a dipole correction. Each gas is one molecule in a box, at the same cutoff. Structures were converged on r²SCAN+rVV10's own forces, to 0.03 eV/Å unless a doubt says otherwise, by our optimiser, in which a learned potential only chooses the next point. Each energy is then a single point with a search for lower electronic states, magnetic ones included. The values in HSE06-D3(BJ), rev-vdW-DF2, RPBE and ωB97M-V are such single points on r²SCAN+rVV10's structures, and not those methods' own minima or saddles. RPBE has no dispersion term, so can put a state that dispersion binds, as it does a large adsorbed molecule, far too high.", "search": "Paths were searched with the potential PET-MAD (PET-MAD-S 1.6, learned from r²SCAN without spin), with D3(BJ) added. From 14 choices of reacting atoms it relaxed 224 poses with the bonds half made, tried to climb from 33 of them to saddles, and drove the bonds from 20 other starts, and found 25 paths, repeats included. The choices were of these sorts: at an OH bonded to one Si, with that group's own hydrogen; at an OH bonded to one Si, whose proton is passed on by an OH bonded to one Si. A second learned potential made 192 further searches for saddles and relaxed 200 poses of the adsorbed gas. The path that is given began as the second potential's proposal. 6 of the lowest paths were then tried in DFT. The record gives one that runs downhill from the gas if there is one, and otherwise the lowest, preferring those without side reactions. Each saddle has a negative curvature in DFT, and was followed down on both sides. A lower path, or another reaction altogether, may exist. Any barrier between the gas and the path's start wasn't searched for in DFT.", "clusters": "A value “on a cluster” is the slab's in ωB97M-V, plus the named method's less ωB97M-V's on H8Cl6O2Si4, which is cut from each structure around the reacting atoms, with H on its 6 cut bonds. A gas is its own cluster. Those runs are our DFT code's, all-electron and scalar-relativistic, with the functionals in x2c-TZVPPall with added diffuse functions, and with no counterpoise correction. CCSD(T) is on restricted Hartree–Fock orbitals, with a frozen core and frozen natural orbitals, in x2c-TZVPPall, and MP2 adds the step to x2c-QZVPPall with diffuse functions, without extrapolating. Whatever the cluster leaves out, such as most of a molecule's binding by dispersion, stays the hybrid's. As a test of the cut, the change from r²SCAN+rVV10 to ωB97M-V in the barrier differs by 0.00 eV between cluster and slab, or 0% of that value.", "zero_point_terms": "They are harmonic, from the vibrations of 14 atoms at and around the reacting bonds, with all the others held. Each is for r²SCAN+rVV10's own states, and needn't suit a method whose value is between others.", "warnings": "The optimiser's points go through the program's interface for dynamics, which can warn of a trajectory's energy whenever the search jumps to an unrelated structure. A real change of electronic state at a given structure shows against its single point, and is then listed as a doubt."}, "known_errors": ["This sort of step missed our check against measurements. Against 4 measured apparent activation energies, of silanes with silica's OH and of water with Al–CH₃, with zero-point terms added, r²SCAN+rVV10 was off by 0.27 eV on average (31% of their mean size), and too low in 2. On the same structures the error was 0.26 eV (30%) in HSE06-D3(BJ), 0.28 eV (33%) in rev-vdW-DF2, 0.48 eV (56%) in RPBE. Of 5 differences over 0.3 eV between those cases, r²SCAN+rVV10 had the right sign in 3, and was off by 0.45 eV (55%) on average. One reference was measured in supercritical CO₂, and one is our slope through two measured rates. No barrier of a metal precursor, or on a nitride, was checked. As a rough test of energies, one molecule's ligand exchanges in r²SCAN+rVV10 released this share of a whole cycle's measured heat, which includes the film's condensation: 72% for Al₂O₃.", "In 97 random steps of this kind, searched with one potential, a second search with twice the tries found a path more than 0.1 eV lower, or one with no barrier, in 16, where barriers averaged 0.9 eV. Three slower ones hadn't ended, and neither search can find a mechanism that wasn't among its routes.", "On our structures, mostly of non-metals, VASP's single points repeated 133 of r²SCAN+rVV10's barriers to 0.008 eV on average (1% of their mean size), and 159 reaction energies to 0.012 eV (1%). A finer k-mesh moved such values by under 0.01 eV on average (under 1%), and by 0.17 eV at most.", "Energies are electronic ones, extrapolated to no smearing, with no zero-point, thermal or entropy terms and no spin–orbit coupling. They hold for this slab and coverage, and the slab's size wasn't varied for this case."], "reacting_bonds": {"site_and_mechanism": "at an OH bonded to one Si, whose proton is passed on by an OH bonded to one Si", "bonds_to_form": ["H99–Cl108", "Si102–O96", "H97–O98"], "bonds_to_break": ["O98–H99", "Si102–Cl108", "O96–H97"]}, "outcome": "Two saddles were found on the path.", "values": [{"quantity": "barrier", "definition": "The energy of saddle 1 less that of the adsorbed complex. It's the path's largest rise from a minimum to a later saddle. The path itself starts 0.32 eV above the latter, and no barrier between those two was calculated. In RPBE, another of the path's saddles or minima gives a larger value, which is the one given.", "eV": {"r²SCAN+rVV10": 0.86, "CCSD(T) on a cluster": 0.95, "HSE06-D3(BJ)": 0.94, "rev-vdW-DF2": 0.84, "RPBE": 1.06, "ωB97M-V": 0.85}, "agreement": "The slab's 4 methods with dispersion span 0.10 eV, or 12% of r²SCAN+rVV10's value.", "zero_point_term_to_add_eV": {"r²SCAN+rVV10": -0.01}}, {"quantity": "saddle's energy from the gas", "definition": "The energy of saddle 1 less that of the reactants apart. It's negative where the saddle lies below the gas's level. In RPBE, another of the path's saddles or minima gives a larger value, which is the one given.", "eV": {"r²SCAN+rVV10": 0.08, "CCSD(T) on a cluster": 0.13, "HSE06-D3(BJ)": -0.03, "rev-vdW-DF2": 0.14, "RPBE": 1.53, "ωB97M-V": 0.01}, "agreement": "The slab's 4 methods with dispersion lie on both sides of zero, and span 0.17 eV. RPBE, without dispersion, has the same sign as r²SCAN+rVV10.", "zero_point_term_to_add_eV": {"r²SCAN+rVV10": 0.0}}, {"quantity": "reverse barrier", "definition": "The energy of saddle 1 less that of the path's end. It's the largest such rise on the way back from the path's end. In RPBE, another of the path's saddles or minima gives a larger value, which is the one given.", "eV": {"r²SCAN+rVV10": 1.02, "CCSD(T) on a cluster": 1.14, "HSE06-D3(BJ)": 1.05, "rev-vdW-DF2": 1.0, "RPBE": 1.27, "ωB97M-V": 0.99}, "agreement": "The slab's 4 methods with dispersion span 0.06 eV, or 6% of r²SCAN+rVV10's value.", "zero_point_term_to_add_eV": {"r²SCAN+rVV10": 0.07}}, {"quantity": "largest rise", "definition": "Each method's own largest rise from one state to a later one, between the reactants and the products, among the states that it calculated. In r²SCAN+rVV10 it's from the adsorbed complex to saddle 1.", "eV": {"r²SCAN+rVV10": 0.86, "CCSD(T) on a cluster": 0.95, "HSE06-D3(BJ)": 0.94, "rev-vdW-DF2": 0.84, "RPBE": 1.53, "ωB97M-V": 0.86}, "agreement": "The slab's 4 methods with dispersion span 0.10 eV, or 12% of r²SCAN+rVV10's value.", "zero_point_term_to_add_eV": {"r²SCAN+rVV10": -0.01}}, {"quantity": "adsorption energy", "definition": "The energy of the adsorbed complex less that of the reactants apart. It's negative where the gas binds, before it reacts. Only places near the reacting sites were searched.", "eV": {"r²SCAN+rVV10": -0.77, "CCSD(T) on a cluster": -0.81, "HSE06-D3(BJ)": -0.97, "rev-vdW-DF2": -0.7, "RPBE": 0.47, "ωB97M-V": -0.84}, "agreement": "The slab's 4 methods with dispersion agree on the sign, and span 0.27 eV, or 35% of r²SCAN+rVV10's value. RPBE, without dispersion, has the opposite sign to r²SCAN+rVV10.", "zero_point_term_to_add_eV": {"r²SCAN+rVV10": 0.02}}, {"quantity": "reaction energy", "definition": "The energy of the products apart less that of the reactants apart. It's negative where the step releases energy. The surface after was relaxed from this path's end, and may not be in its lowest form.", "eV": {"r²SCAN+rVV10": -0.55, "CCSD(T) on a cluster": -0.68, "HSE06-D3(BJ)": -0.67, "rev-vdW-DF2": -0.49, "RPBE": 0.37, "ωB97M-V": -0.65}, "agreement": "The slab's 4 methods with dispersion agree on the sign, and span 0.18 eV, or 33% of r²SCAN+rVV10's value. RPBE, without dispersion, has the opposite sign to r²SCAN+rVV10.", "zero_point_term_to_add_eV": {"r²SCAN+rVV10": -0.13}}, {"quantity": "reaction energy to the lowest product found", "definition": "The same equation's energy, to the lowest product of a separate search over sites and conformers, which a learned potential proposed and DFT relaxed. No path to that product was calculated. This case's series take this value. Its route or site, before it relaxed: at an OH bonded to one Si, with that group's own hydrogen. In it O92 is bonded to Si102 and Si71; Si102 is bonded to O92, Cl108, Cl109 and Si104.", "eV": {"r²SCAN+rVV10": -0.67, "HSE06-D3(BJ)": -0.8, "rev-vdW-DF2": -0.6, "RPBE": 0.09, "ωB97M-V": -0.73}, "agreement": "The slab's 4 methods with dispersion agree on the sign, and span 0.20 eV, or 30% of r²SCAN+rVV10's value. RPBE, without dispersion, has the opposite sign to r²SCAN+rVV10."}, {"quantity": "reaction energy before anything leaves", "definition": "The energy of the path's end less that of the reactants apart.", "eV": {"r²SCAN+rVV10": -0.94, "CCSD(T) on a cluster": -1.0, "HSE06-D3(BJ)": -1.08, "rev-vdW-DF2": -0.86, "RPBE": 0.26, "ωB97M-V": -0.98}, "agreement": "The slab's 4 methods with dispersion agree on the sign, and span 0.22 eV, or 23% of r²SCAN+rVV10's value. RPBE, without dispersion, has the opposite sign to r²SCAN+rVV10.", "zero_point_term_to_add_eV": {"r²SCAN+rVV10": -0.07}}, {"quantity": "desorption energy of what leaves", "definition": "The energy of the products apart less that of the path's end. It includes the surface's relaxation afterwards, and no barrier to it was searched for.", "eV": {"r²SCAN+rVV10": 0.39, "CCSD(T) on a cluster": 0.32, "HSE06-D3(BJ)": 0.4, "rev-vdW-DF2": 0.37, "RPBE": 0.11, "ωB97M-V": 0.32}, "agreement": "The slab's 4 methods with dispersion agree on the sign, and span 0.08 eV, or 21% of r²SCAN+rVV10's value. RPBE, without dispersion, has the same sign as r²SCAN+rVV10.", "zero_point_term_to_add_eV": {"r²SCAN+rVV10": -0.06}}], "rate_constants": {"about": "log₁₀ of rates in s⁻¹ over one saddle at one site, by harmonic transition-state theory. Each takes its method's energies, and r²SCAN+rVV10's quantum vibrations of the atoms that the zero-point terms cover, with those under 50 cm⁻¹ raised to that. The spread is that of the methods with dispersion. It isn't the whole error, since tunnelling, other paths, anharmonic motion and the other atoms' entropy are left out. None is given where a barrier is too low for the theory, or from a molecule that the method binds by under 3kT. They haven't been checked against measurements, and aren't rates of growth or etching.", "tables": [{"of": "From the gas over saddle 1. It's for a free site and an ideal gas at 1 Torr, and holds while adsorbed molecules mostly desorb again. None is given where they would mostly fill the site. In RPBE another saddle or minimum gives a larger rise, so there the step is probably slower.", "rates": [{"celsius": 100, "log10_per_second": {"r²SCAN+rVV10": -2.5, "CCSD(T) on a cluster": -3.2, "HSE06-D3(BJ)": -1.0, "rev-vdW-DF2": -3.4, "RPBE": -20.9, "ωB97M-V": -1.6}, "spread_in_decades": 2.4}, {"celsius": 200, "log10_per_second": {"r²SCAN+rVV10": -2.2, "CCSD(T) on a cluster": -2.7, "HSE06-D3(BJ)": -1.0, "rev-vdW-DF2": -2.8, "RPBE": -16.7, "ωB97M-V": -1.4}, "spread_in_decades": 1.8}, {"celsius": 300, "log10_per_second": {"r²SCAN+rVV10": -1.9, "CCSD(T) on a cluster": -2.3, "HSE06-D3(BJ)": -0.9, "rev-vdW-DF2": -2.4, "RPBE": -13.9, "ωB97M-V": -1.3}, "spread_in_decades": 1.5}, {"celsius": 400, "log10_per_second": {"r²SCAN+rVV10": -1.7, "CCSD(T) on a cluster": -2.1, "HSE06-D3(BJ)": -0.8, "rev-vdW-DF2": -2.1, "RPBE": -11.9, "ωB97M-V": -1.2}, "spread_in_decades": 1.3}]}, {"of": "From the adsorbed complex over saddle 1. The molecule can desorb instead, so this doesn't rank gases by how readily they react. In RPBE another saddle or minimum gives a larger rise, so there the step is probably slower.", "rates": [{"celsius": 100, "log10_per_second": {"r²SCAN+rVV10": 0.1, "CCSD(T) on a cluster": -1.1, "HSE06-D3(BJ)": -1.0, "rev-vdW-DF2": 0.3, "RPBE": null, "ωB97M-V": 0.2}, "spread_in_decades": 1.4}, {"celsius": 200, "log10_per_second": {"r²SCAN+rVV10": 2.5, "CCSD(T) on a cluster": 1.6, "HSE06-D3(BJ)": 1.6, "rev-vdW-DF2": 2.7, "RPBE": null, "ωB97M-V": 2.6}, "spread_in_decades": 1.1}, {"celsius": 300, "log10_per_second": {"r²SCAN+rVV10": 4.1, "CCSD(T) on a cluster": 3.3, "HSE06-D3(BJ)": 3.4, "rev-vdW-DF2": 4.2, "RPBE": null, "ωB97M-V": 4.1}, "spread_in_decades": 0.9}, {"celsius": 400, "log10_per_second": {"r²SCAN+rVV10": 5.2, "CCSD(T) on a cluster": 4.5, "HSE06-D3(BJ)": 4.6, "rev-vdW-DF2": 5.3, "RPBE": null, "ωB97M-V": 5.2}, "spread_in_decades": 0.8}]}, {"of": "Backwards from the path's end over saddle 1. The molecule can desorb instead, so this doesn't rank gases by how readily they react. In RPBE another saddle or minimum gives a larger rise, so there the step is probably slower.", "rates": [{"celsius": 100, "log10_per_second": {"r²SCAN+rVV10": -3.3, "CCSD(T) on a cluster": -4.9, "HSE06-D3(BJ)": -3.6, "rev-vdW-DF2": -3.1, "RPBE": null, "ωB97M-V": -2.9}, "spread_in_decades": 2.0}, {"celsius": 200, "log10_per_second": {"r²SCAN+rVV10": -0.3, "CCSD(T) on a cluster": -1.5, "HSE06-D3(BJ)": -0.5, "rev-vdW-DF2": -0.1, "RPBE": null, "ωB97M-V": 0.1}, "spread_in_decades": 1.6}, {"celsius": 300, "log10_per_second": {"r²SCAN+rVV10": 1.8, "CCSD(T) on a cluster": 0.7, "HSE06-D3(BJ)": 1.5, "rev-vdW-DF2": 1.9, "RPBE": null, "ωB97M-V": 2.0}, "spread_in_decades": 1.3}, {"celsius": 400, "log10_per_second": {"r²SCAN+rVV10": 3.2, "CCSD(T) on a cluster": 2.3, "HSE06-D3(BJ)": 3.0, "rev-vdW-DF2": 3.3, "RPBE": null, "ωB97M-V": 3.4}, "spread_in_decades": 1.1}]}]}, "states": {"about": "All of these are r²SCAN+rVV10's, unless a key names another method. An atom's number is its place in the cell, and a bonded neighbour is any atom within about 1.3 times the sum of the covalent radii, which at a saddle can be a mere contact. Energies count from the surface before the step, with any arriving gas far away. An imaginary wavenumber is from DFT's curvature along a direction that the optimiser's model gave, so its size is a lower limit. Stiff vibrations are the harmonic ones above 1300 cm⁻¹, of the atoms around the reacting bonds alone. Bader's charges are left out where their basins were doubtful, and on a slab with covalent bonds between like atoms, where their signs can mislead. Löwdin's are on another scale, and are too positive by the electrons that their orbitals miss, as their mean shows. A slab's gap and edges are those of the whole thin slab at its k-points, surface states and underside included, so they aren't the material's own. Where a molecule has no bound empty level, its LUMO is a state of its box. The dipole is the whole cell's, and is positive where its positive end is on top.", "in_order": [{"state": "the surface before the step", "is": "a minimum", "lengths_Å": {"H97–O98": 2.92, "O98–H99": 0.98, "O96–H97": 0.97}, "stiff_vibrations_per_cm": [3474, 3637], "bonded_neighbours_Å": {"O96": "H97 0.97, Si72 1.63", "H97": "O96 0.97", "O98": "H99 0.98, Si74 1.59", "H99": "O98 0.98"}, "bader_charges_e": {"O96": -1.46, "H97": 0.64, "O98": -1.49, "H99": 0.66}, "loewdin_charges_e": {"O96": -0.75, "H97": 0.42, "O98": -0.77, "H99": 0.42, "mean of all atoms": 0.07}, "gap_eV": {"r²SCAN+rVV10": 6.22, "HSE06-D3(BJ)": 7.34}, "band_edges_from_the_vacuum_eV": {"r²SCAN+rVV10": {"highest_filled": -8.15, "lowest_empty": -1.93}, "HSE06-D3(BJ)": {"highest_filled": -9.09, "lowest_empty": -1.75}}, "dipole_e_Å": -0.49}, {"state": "the arriving gas", "is": "a molecule of Si₂Cl₆", "lengths_Å": {"Si102–Cl108": 2.03}, "bonded_neighbours_Å": {"Si102": "Cl109 2.03, Cl107 2.03, Cl108 2.03, Si104 2.33", "Cl108": "Si102 2.03"}, "bader_charges_e": {"Si102": 2.27, "Cl108": -0.76}, "loewdin_charges_e": {"Si102": 0.91, "Cl108": -0.2, "mean of all atoms": 0.08}, "homo_lumo_gap_eV": {"r²SCAN+rVV10": 6.07, "HSE06-D3(BJ)": 6.81}}, {"state": "the adsorbed complex", "is": "a minimum off the path, the lowest that was found with the gas whole, which may lie at another site", "energy_eV": -0.77, "lengths_Å": {"Si102–Cl108": 2.07, "Cl108–H101": 2.34, "Cl106–Si75": 3.58}, "stiff_vibrations_per_cm": [3444, 3608], "bonded_neighbours_Å": {"Si75": "O73 1.61, O80 1.62, O64 1.62, O89 1.64", "H101": "O100 0.96", "Si102": "Cl109 2.02, Cl107 2.04, Cl108 2.07, Si104 2.33", "Cl106": "Si104 2.03", "Cl108": "Si102 2.07"}, "loewdin_charges_e": {"Si75": 1.84, "H101": 0.41, "Si102": 0.89, "Cl106": -0.19, "Cl108": -0.21, "mean of all atoms": 0.07}, "gap_eV": {"r²SCAN+rVV10": 5.87, "HSE06-D3(BJ)": 6.66}, "dipole_e_Å": -0.46}, {"state": "the path's start", "is": "a minimum", "energy_eV": -0.45, "lengths_Å": {"H99–Cl108": 2.97, "Si102–O96": 2.99, "H97–O98": 1.77, "O98–H99": 0.96, "Si102–Cl108": 2.04, "O96–H97": 0.97}}, {"state": "saddle 1", "is": "a saddle", "energy_eV": 0.08, "lengths_Å": {"H99–Cl108": 2.8, "Si102–O96": 1.95, "H97–O98": 1.61, "O98–H99": 0.96, "Si102–Cl108": 2.15, "O96–H97": 1.0}, "angles_deg": {"O98–H99–Cl108": 106, "Si102–Cl108–H99": 93, "Cl108–Si102–O96": 83, "H97–O96–Si102": 107, "H99–O98–H97": 112, "O96–H97–O98": 168}, "imaginary_wavenumber_per_cm": 48, "stiff_vibrations_per_cm": [1353, 2992, 3812], "bonded_neighbours_Å": {"O96": "H97 1.00, Si72 1.68, Si102 1.95", "H97": "O96 1.00", "O98": "H99 0.96, Si74 1.63", "H99": "O98 0.96", "Si102": "O96 1.95, Cl107 2.09, Cl108 2.15, Cl109 2.15, Si104 2.34", "Cl108": "Si102 2.15"}, "loewdin_charges_e": {"O96": -0.69, "H97": 0.41, "O98": -0.74, "H99": 0.44, "Si102": 0.95, "Cl108": -0.3, "mean of all atoms": 0.07}, "gap_eV": {"r²SCAN+rVV10": 4.85, "HSE06-D3(BJ)": 5.75}, "dipole_e_Å": -0.8}, {"state": "intermediate 1", "is": "a minimum", "energy_eV": -0.08, "lengths_Å": {"H99–Cl108": 2.36, "Si102–O96": 1.79, "H97–O98": 1.49, "O98–H99": 0.97, "Si102–Cl108": 2.23, "O96–H97": 1.04}}, {"state": "saddle 2", "is": "a saddle", "energy_eV": -0.01, "lengths_Å": {"H99–Cl108": 1.97, "Si102–O96": 1.72, "H97–O98": 1.14, "O98–H99": 1.01, "Si102–Cl108": 2.34, "O96–H97": 1.28}, "angles_deg": {"O98–H99–Cl108": 138, "Si102–Cl108–H99": 91, "Cl108–Si102–O96": 88, "H97–O96–Si102": 109, "H99–O98–H97": 101, "O96–H97–O98": 167}, "imaginary_wavenumber_per_cm": 282, "stiff_vibrations_per_cm": [1686, 2979], "bonded_neighbours_Å": {"O96": "Si72 1.68, Si102 1.72", "H97": "O98 1.14", "O98": "H99 1.01, H97 1.14, Si74 1.66", "H99": "O98 1.01", "Si102": "O96 1.72, Cl107 2.04, Cl109 2.22, Cl108 2.34, Si104 2.36", "Cl108": "Si102 2.34"}, "bader_charges_e": {"O96": -1.62, "H97": 0.67, "O98": -1.45, "H99": 0.66, "Si102": 2.42, "Cl108": -0.72}, "loewdin_charges_e": {"O96": -0.75, "H97": 0.4, "O98": -0.66, "H99": 0.4, "Si102": 1.01, "Cl108": -0.38, "mean of all atoms": 0.07}, "gap_eV": {"r²SCAN+rVV10": 5.09, "HSE06-D3(BJ)": 5.83}, "dipole_e_Å": -0.85}, {"state": "the path's end", "is": "a minimum", "energy_eV": -0.94, "lengths_Å": {"H99–Cl108": 1.31, "Si102–O96": 1.63, "H97–O98": 0.98, "O98–H99": 1.76, "Si102–Cl108": 5.14, "O96–H97": 1.81}, "stiff_vibrations_per_cm": [2516, 3533], "bonded_neighbours_Å": {"O96": "Si102 1.63, Si72 1.66", "H97": "O98 0.98", "O98": "H97 0.98, Si74 1.63", "H99": "Cl108 1.31", "Si102": "O96 1.63, Cl107 2.03, Cl109 2.04, Si104 2.34", "Cl108": "H99 1.31"}, "bader_charges_e": {"O96": -1.67, "H97": 0.64, "O98": -1.46, "H99": 0.39, "Si102": 2.41, "Cl108": -0.4}, "loewdin_charges_e": {"O96": -0.81, "H97": 0.41, "O98": -0.74, "H99": 0.26, "Si102": 1.08, "Cl108": -0.22, "mean of all atoms": 0.07}, "gap_eV": {"r²SCAN+rVV10": 5.99, "HSE06-D3(BJ)": 6.8}, "dipole_e_Å": -0.56}, {"state": "the surface after the step", "is": "a minimum", "lengths_Å": {"Si102–O96": 1.62, "H97–O98": 0.97, "O96–H97": 1.88}, "stiff_vibrations_per_cm": [3676], "bonded_neighbours_Å": {"O96": "Si102 1.62, Si72 1.65", "H97": "O98 0.97", "O98": "H97 0.97, Si74 1.61", "Si102": "O96 1.62, Cl107 2.03, Cl109 2.04, Si104 2.34"}, "bader_charges_e": {"O96": -1.67, "H97": 0.64, "O98": -1.47, "Si102": 2.42}, "loewdin_charges_e": {"O96": -0.81, "H97": 0.41, "O98": -0.76, "Si102": 1.09, "mean of all atoms": 0.07}, "gap_eV": {"r²SCAN+rVV10": 6.03, "HSE06-D3(BJ)": 6.83}, "band_edges_from_the_vacuum_eV": {"r²SCAN+rVV10": {"highest_filled": -7.99, "lowest_empty": -1.96}, "HSE06-D3(BJ)": {"highest_filled": -8.53, "lowest_empty": -1.7}}, "dipole_e_Å": -0.46}, {"state": "the leaving gas", "is": "a molecule of HCl", "lengths_Å": {"H99–Cl108": 1.28}, "stiff_vibrations_per_cm": [2970], "bonded_neighbours_Å": {"H99": "Cl108 1.28", "Cl108": "H99 1.28"}, "bader_charges_e": {"H99": 0.29, "Cl108": -0.29}, "loewdin_charges_e": {"H99": 0.28, "Cl108": -0.19, "mean of all atoms": 0.05}, "homo_lumo_gap_eV": {"r²SCAN+rVV10": 7.77, "HSE06-D3(BJ)": 8.29}}]}, "structures": {"about": "Positions in Å of the reacting groups and the atoms that hold them, with the vacuum along +z. The slab is periodic in its plane, so two bonded atoms may be printed a cell apart. The minima and saddles are r²SCAN+rVV10's.", "the path's start": "Si72 8.38 6.46 14.69; Si74 7.38 1.92 14.80; O96 7.33 5.74 15.69; H97 7.35 4.77 15.74; O98 7.32 3.02 16.01; H99 7.35 2.73 16.93; Si102 5.86 6.32 18.24; Cl103 3.95 3.44 17.50; Si104 4.24 5.35 16.84; Cl105 2.56 6.46 17.25; Cl106 4.43 5.31 14.82; Cl107 4.83 6.55 19.99; Cl108 7.44 5.11 18.71; Cl109 6.43 8.16 17.61", "saddle 1": "Si72 8.38 6.48 14.68; Si74 7.41 1.92 14.79; O96 7.29 5.63 15.64; H97 7.47 4.64 15.75; O98 7.44 3.05 15.98; H99 7.50 2.82 16.91; Si102 6.11 6.15 17.11; Cl103 4.73 2.84 18.01; Si104 4.44 4.53 16.89; Cl105 2.68 5.39 17.55; Cl106 4.15 3.96 14.94; Cl107 5.53 7.38 18.69; Cl108 7.65 5.25 18.30; Cl109 5.31 7.51 15.66", "saddle 2": "Si72 8.36 6.44 14.71; Si74 7.42 1.92 14.75; O96 7.37 5.51 15.69; H97 7.46 4.24 15.68; O98 7.44 3.11 15.90; H99 7.39 3.13 16.91; Si102 6.20 5.97 16.87; Cl103 4.10 3.07 18.11; Si104 4.21 4.70 16.88; Cl105 2.65 5.93 17.43; Cl106 3.88 4.00 14.98; Cl107 6.66 7.51 18.13; Cl108 7.21 4.47 18.34; Cl109 5.16 7.27 15.41", "the path's end": "Si72 8.40 6.52 14.69; Si74 7.41 1.93 14.79; O96 7.32 5.72 15.66; H97 7.50 3.92 15.79; O98 7.51 2.98 16.03; H99 8.83 2.88 17.20; Si102 6.13 6.15 16.69; Cl103 4.85 2.99 18.07; Si104 4.44 4.53 16.82; Cl105 2.80 5.52 17.58; Cl106 3.99 3.86 14.96; Cl107 6.90 6.48 18.53; Cl108 9.89 2.89 17.96; Cl109 5.21 7.83 16.00"}, "run_times": ["search for the step's paths with the learned potential PET-MAD and D3(BJ) (109 atoms): 3,298 s on 16 vCPUs (Intel Xeon).", "first guesses at the step's saddles with the learned potential PET-MAD and D3(BJ) (109 atoms): 626 s on 16 vCPUs (Intel Xeon).", "searches for saddles and their ends with a learned potential, and not DFT, 3 runs (109 atoms): 39 to 402 s each on one shared H100.", "turning groups about their bonds, with no energies: 2 s on 4 vCPUs (Intel Xeon).", "relaxations with a learned potential, and not DFT, 2 runs (107 to 109 atoms): 26 to 49 s each on one shared H100.", "checks of the proposed structures with the learned potential PET-MAD and D3(BJ), 2 runs (109 atoms): 28 to 806 s each on 8 vCPUs (AMD EPYC).", "r²SCAN+rVV10 relaxation in our DFT code, with the learned potential PET-MAD choosing the steps, 11 runs (101 to 109 atoms): 33 to 63 s each on 16 vCPUs (AMD EPYC).", "r²SCAN+rVV10 single point in our DFT code, with a search for lower electronic states, 16 runs (101 to 109 atoms): 41 to 72 s each on 16 vCPUs (AMD EPYC, Intel Xeon).", "r²SCAN+rVV10 relaxation of a molecule in our DFT code, with the learned potential PET-MAD choosing the steps, 2 runs (2 to 8 atoms): 18 to 19 s each on 8 vCPUs (AMD EPYC).", "r²SCAN+rVV10 single point of a molecule in our DFT code, with a search for lower electronic states, 2 runs (2 to 8 atoms): 15 to 25 s each on 8 vCPUs (AMD EPYC).", "r²SCAN+rVV10 search for saddles and their ends in our DFT code, with the learned potential PET-MAD choosing the steps (109 atoms): 1,049 s on 16 vCPUs (AMD EPYC).", "search for the lowest product with the learned potential PET-MAD and D3(BJ) (109 atoms): 373 s on 16 vCPUs (Intel Xeon).", "rev-vdW-DF2 single point in our DFT code, with a search for lower electronic states, 2 runs (101 to 107 atoms): 36 to 41 s each on 16 vCPUs (AMD EPYC).", "RPBE single point in our DFT code, with a search for lower electronic states, 2 runs (101 to 107 atoms): 19 to 31 s each on 16 vCPUs (AMD EPYC).", "HSE06-D3(BJ) single point in our DFT code, with a search for lower electronic states, 2 runs (101 to 107 atoms): 14 to 17 s each on one H200.", "ωB97M-V single point in our DFT code, with a search for lower electronic states, 2 runs (101 to 107 atoms): 32 to 35 s each on one H200.", "rev-vdW-DF2 single point of a molecule in our DFT code, with a search for lower electronic states, 2 runs (2 to 8 atoms): 14 to 36 s each on 8 vCPUs (AMD EPYC, Intel Xeon).", "RPBE single point of a molecule in our DFT code, with a search for lower electronic states, 2 runs (2 to 8 atoms): 12 to 17 s each on 8 vCPUs (AMD EPYC, Intel Xeon).", "HSE06-D3(BJ) single point of a molecule in our DFT code, with a search for lower electronic states (8 atoms): 10 s on one H200.", "ωB97M-V single point of a molecule in our DFT code, with a search for lower electronic states (8 atoms): 16 s on one H200.", "HSE06-D3(BJ) single point of a molecule in our DFT code, with a search for lower electronic states (2 atoms): 15 s on 8 vCPUs (AMD EPYC).", "ωB97M-V single point of a molecule in our DFT code, with a search for lower electronic states (2 atoms): 36 s on 8 vCPUs (AMD EPYC).", "rev-vdW-DF2 single points on 5 structures in our DFT code, with a search for lower electronic states (109 atoms): 201 s on 16 vCPUs (AMD EPYC).", "RPBE single points on 5 structures in our DFT code, with a search for lower electronic states (109 atoms): 148 s on 16 vCPUs (AMD EPYC).", "HSE06-D3(BJ) single points on 5 structures in our DFT code, with a search for lower electronic states (109 atoms): 57 s on one H200.", "ωB97M-V single points on 5 structures in our DFT code, with a search for lower electronic states (109 atoms): 123 s on one H200.", "r²SCAN+rVV10 force constants by finite differences in our DFT code, 6 runs (101 to 109 atoms): 232 to 1,257 s each on 16 vCPUs (AMD EPYC, Intel Xeon).", "r²SCAN+rVV10 force constants by finite differences in our DFT code, 2 runs (2 to 8 atoms): 38 to 246 s each on 8 vCPUs (AMD EPYC, Intel Xeon).", "single points of a molecule or a capped cluster in HSE06-D3(BJ), ωB97M-V, r²SCAN+rVV10, in a triple-zeta basis, in our DFT code, 8 runs (2 to 20 atoms): 5 to 58 s each on 8 vCPUs (AMD EPYC).", "CCSD(T) of a molecule or a capped cluster in a triple-zeta basis, with MP2 in a quadruple-zeta one, in our DFT code, 2 runs (2 to 12 atoms): 9 to 59 s each on 8 vCPUs (AMD EPYC).", "CCSD(T) of a molecule or a capped cluster in a triple-zeta basis, with MP2 in a quadruple-zeta one, in our DFT code (8 atoms): 29 s on 16 vCPUs (AMD EPYC).", "CCSD(T) of a molecule or a capped cluster in a triple-zeta basis, with MP2 in a quadruple-zeta one, in our DFT code, 5 runs (18 to 20 atoms): 82 to 99 s each on 32 vCPUs (AMD EPYC)."]}